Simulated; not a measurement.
{"formula": "In2AlAs3", "space_group": "I-4m2", "property": "vacancy", "of": {"defect": "As vacancy", "site": ["As", "2c", 0, 0.5, 0.25], "charge": 0}, "method": {"name": "r²SCAN+rVV10 supercell, relaxed in a fixed cell", "program": "dft", "known_error": "In 25 pure metals the vacancy's energy was 0.3 eV from the measured one on average and up to 1.1 eV off, and five vacancies other than O's in compounds with a gap were 0.2 to 1.1 eV too low; no alloy or metallic compound was checked, and of magnetic compounds only two oxides, whose O vacancies were 0.3 and 0.9 eV too high."}, "notes": ["It is in a supercell of 60 atoms that repeats every 11.1 Å.", "In the compound the chemical potential of As is at most its element's, and wherever it is lower, the vacancy costs less by as much.", "Only the neutral defect was calculated, though in a crystal with a gap a charged one may cost less.", "An element's sites are numbered in the order in which the structure lists them."], "caution": "The crystal's structure or ground state is in some doubt; see the notes after the results.", "values": {"formation_energy_with_its_atom_put_in_its_element_eV": 2.59, "the_same_with_no_atom_moved_eV": 3.25, "element_as": "grey As (space group R-3m)", "change_of_net_moment_muB": null}, "structure": {"cell": {"a": 4.196, "c": 17.837}, "sites": [["In", "4e", 0, 0, 0.3374], ["Al", "2a", 0, 0, 0], ["As", "2c", 0, 0.5, 0.25], ["As", "4f", 0, 0.5, 0.5742]], "relaxed_in": "r²SCAN+rVV10", "starting_structure": "a calculated one, made by putting other elements into a structure from the Materials Project or the Crystallography Open Database and relaxing it with the learned potential PET-OMat"}, "ground_state": {"method": "r²SCAN+rVV10", "program": "dft", "energy_above_hull_meV_per_atom": 13, "magnetic_order": "none"}, "notes_on_the_results": {"notes": ["Of the sites that DFT relaxed, the cheapest is As1. In the unrelaxed cell, electrons or holes crowd the bands, for which our own rough estimate has taken 0.27 eV off. Without such corrections, relaxing gains 0.93 eV.", "Relaxing moves the nearest atoms: 4 In by 0.37 Å inwards on average. The distances that shorten by 0.4 Å or more, to under 3.6 Å, are 2 In–In from 4.20 to 3.19 Å.", "It has no moment in this cell, where both spins share an odd number of electrons equally, though a lone vacancy would have at least one unpaired. The crystal's gap in r²SCAN+rVV10 is 0.83 eV, and the vacancy leaves 1.0 empty states in it, about 0.3 eV above the valence band (from −0.1 to 0.5 eV in this cell). Its filled levels lie in the valence band or near it, so any electrons that it frees lie that low, which doesn't rule out a deep donor.", "A learned potential (PET-OMat) gave DFT its first guesses, and found no other low minimum by pushing the atoms around this vacancy. From the undistorted crystal, DFT reached the same energy. Also relaxed: As2, 0.86 eV higher (its largest move is In's 0.92 Å, its shortest new contact is Al–In at 3.15 Å and its highest filled level lies about 0.6 eV above the valence band).", "The remaining notes are on the crystal's structure and ground state.", "At its size, the gap in r²SCAN+rVV10 is typically 20 to 40% too narrow, by our tests, and can be under half the real one."]}, "run_times": {"this_property": ["The learned potential PET-OMat, relaxations of a supercell with a vacancy (59 atoms, 2 defect positions): 28 s on 16 vCPUs (Intel Xeon).", "r²SCAN+rVV10 relaxation in a fixed cell, 7 runs (8 k-points): from 51 s (60 atoms, 5 steps) to 1.8 min (59 atoms, 11 steps) on 16 vCPUs, summing to 8.2 min.", "r²SCAN+rVV10 single point, 12 runs: from 13 s (6 atoms, 360 k-points) to 2.4 min (59 atoms, 8 k-points, spin-polarised) on 16 vCPUs (AMD EPYC), summing to 17 min.", "r²SCAN+rVV10 single point (6 atoms, 80 k-points): 15 s on 4 vCPUs (AMD EPYC).", "Together these used 6.8 vCPU-hours.", "Its runs, timed or not, include those on the perfect crystal, but not any shared ones behind its element's energy."]}}